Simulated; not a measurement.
{"formula": "CaGeSiO5", "space_group": "C2/c", "property": "point defect", "of": {"defect": "Al on Ge's site"}, "method": {"name": "HSE06 supercell at one k-point, with the atoms held where r²SCAN left them after a search in PBEsol, and corrected for its size", "program": "VASP 6.6.1, with our DFT code for the band gap and the permittivities, and pydefect 0.10.1 for the correction", "known_error": "Only two deep acceptors' levels were checked, which were 0.06 and 0.13 eV deeper than measured; it binds localised holes less deeply than our study in r²SCAN, by up to 2 eV in the widest gaps."}, "notes": ["Charges from +1 to −1 were calculated, in a supercell of 80 atoms whose images lie 9.6 Å apart. There, at one mean-value k-point, away from Γ, VASP relaxed ten defect structures with PBEsol, and then, with r²SCAN, the best at each charge that the defect held. A relaxation stops, often at its first step in the second functional, once it is predicted to gain under 4 meV more in the first or 8 meV in the second, and that gain is counted. One that runs out of steps may have up to 50 meV left. The size correction (after Kumagai and Oba) uses a static permittivity of 9.5 to 11.9 by axis.", "Only the nearest neighbours are listed, so longer bonds may be left out.", "The remaining notes are on the crystal's structure and ground state.", "The gap in r²SCAN is typically 20 to 30% too narrow, by our tests."], "caution": "Some of these results are doubtful; see the notes after them.", "values": {"host_band_gap_eV": 5.72, "stable_charges": [0, -1], "further_charges_may_be_stable": true, "transition_levels": [{"charges": "0/-1", "above_valence_band_eV": 1.17, "below_conduction_band_eV": 4.56}]}, "structure": {"cell": {"a": 6.483, "b": 8.606, "c": 6.767, "beta": 113.52}, "sites": [["Ca", "4e", 0, 0.3326, 0.25], ["Ge", "4a", 0, 0, 0], ["Si", "4e", 0, 0.6843, 0.25], ["O", "4e", 0, 0.0714, 0.25], ["O", "8f", 0.1014, 0.2063, 0.6121], ["O", "8f", 0.1887, 0.433, 0.9148]], "relaxed_in": "r²SCAN", "starting_structure": "a calculated one from the Open Quantum Materials Database"}, "ground_state": {"method": "r²SCAN", "program": "our DFT code", "energy_above_hull_meV_per_atom": 0, "magnetic_order": "none"}, "notes_on_the_results": {"notes": ["VASP then ran HSE06 on two of the defect's structures and on the perfect cell, with the atoms held. Those are the states that were stable in r²SCAN or might become so, and the hybrid hasn't tested any other charge. The valence-band top is the perfect cell's highest level, moved by r²SCAN's step from its k-point to the true top, and the gap of 5.7 eV is HSE06's by our DFT code.", "As the Fermi level rises through the gap, the defect's charge goes from 0 to −1. (0/−1) lies 1.17 eV above the valence-band top and 4.56 eV below the conduction-band bottom. No positive state was found to be stable in the gap (but no starting structure put a second hole into the first one's distortion).", "Counting from the valence-band top, the study from r²SCAN's energies, in the same gap, has (0/−1) at 1.85 eV. That study's energy at a charge of 0 isn't plain r²SCAN's, whose self-interaction tends to spread a carrier. The trapped hole's energy is taken from its orbital, as calculated in the same structure without that carrier.", "At a charge of −1, it has 6 O at 1.80 to 1.96 Å, where Ge had 6 O at 1.80 to 1.95 Å. At a charge of 0, with one unpaired electron and 74% of the atoms' spin on one O, it has 6 O at 1.76 to 1.94 Å, where Ge had 6 O at 1.80 to 1.95 Å.", "With self-interaction taken out, the study in r²SCAN traps a hole 1.85 eV from the valence-band top, at a charge of 0. Methods can differ by half an eV or more on such a carrier, even on one structure.", "HSE06 often makes so wide a gap too narrow, by a few tenths of an eV or, in the widest, by over 2 eV, so levels may lie further from one edge or both than is given, and one just inside the true gap may be missed."]}, "run_times": {"this_property": ["Our DFT code, r²SCAN single point (16 atoms, 63 k-points): 8 s on 4 vCPUs (AMD EPYC).", "Our DFT code, HSE06 single point with band energies (16 atoms, 30 k-points, bands at 1 k-point): 46 s on 16 vCPUs (AMD EPYC).", "Our DFT code, r²SCAN single point with band energies (16 atoms, 135 k-points, bands at 4 k-points): 15 s on 4 vCPUs (AMD EPYC).", "Our DFT code, r²SCAN DFPT Γ-point phonons, permittivity and Born charges with their ground state (16 atoms, 63 k-points, further k-points of its own for the field's response): 18 s on 16 vCPUs (AMD EPYC).", "pydefect, finite-size charge corrections, 16 runs: 1 to 4 s each on 4 vCPUs (AMD EPYC), summing to 38 s.", "Its runs, timed or not, include those on the perfect crystal, and the semilocal search for the defect's structures."]}}